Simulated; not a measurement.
{"formula": "Tl4Ca3F10", "space_group": "I4/mmm", "property": "spin–orbit splittings at the band edges", "method": {"name": "r²SCAN with spin–orbit coupling", "program": "dft", "known_error": "In our tests on 11 semiconductors with no atom heavier than tellurium, r²SCAN's split-off energies were typically 5% under the measured ones (in Carrier and Wei, arXiv:cond-mat/0403409), while its gaps are usually too narrow, and its spin splittings have had only one test against measurement (Sakano et al., arXiv:1205.3005)."}, "notes": ["The bands, and so the gap, were made self-consistent with spin–orbit coupling, with no atom moved.", "The crystal has an inversion, which with time reversal keeps every level twofold, so no band's spins are split.", "Coordinates of k are in the reciprocal axes of the conventional cell.", "The remaining notes are on the crystal's structure and ground state.", "Without spin–orbit coupling, the gap in r²SCAN of a halide of Tl or Pb is typically about 10% too narrow.", "With spin–orbit coupling a gap in r²SCAN is usually too narrow, so it needn't be nearer the real one than the gap without."], "values": {"r²SCAN_gap_without_the_coupling_eV": 4.49, "r²SCAN_gap_with_the_coupling_eV": 4.27, "valence_top_at": "near k = (0.44, 0, 0.11)", "conduction_bottom_at": "near k = (0.49, 0, 0.99)", "valence_spin_splitting_meV": 0, "valence_spin_splitting_coefficient_α_eV_Å": 0, "conduction_spin_splitting_meV": 0, "conduction_spin_splitting_coefficient_α_eV_Å": 0}, "structure": {"cell": {"a": 4.438, "c": 31.464}, "sites": [["Tl", "4e", 0, 0, 0.294], ["Tl", "4e", 0, 0, 0.43], ["Ca", "2a", 0, 0, 0], ["Ca", "4e", 0, 0, 0.1415], ["F", "4c", 0, 0.5, 0], ["F", "4e", 0, 0, 0.0707], ["F", "4e", 0, 0, 0.2129], ["F", "8g", 0, 0.5, 0.14]], "relaxed_in": "r²SCAN", "starting_structure": "a calculated one from the Alexandria database"}, "ground_state": {"method": "r²SCAN", "program": "dft", "energy_above_hull_meV_per_atom": 50, "magnetic_order": "none"}, "notes_on_the_results": {"notes": ["Without the coupling, neither edge is a threefold level that lies clear of the other bands, so no split-off energy is given."]}, "run_times": {"this_property": ["r²SCAN+SOC single point with band energies (17 atoms, 25 k-points, with a search for the band edges over many further k-points): 11 s on 16 vCPUs (Intel Xeon)."]}}